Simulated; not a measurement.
{"formula": "Ta2CoAu", "space_group": "P4mm", "property": "magnetic ground state among collinear orders", "method": {"name": "r²SCAN", "program": "dft", "known_error": "On metals of V to Ni other than oxides and halides in our tests, it told rightly whether a magnet has a net moment or is an antiferromagnet in 82 of 96, made strong magnets' net moments 14% too large on average, and gave moments to 13 of 22 that have no magnetic order. Its competing phases and elements may have used any of our builds. Put on one zero, their energies agreed within 0.13 meV per atom in nine of ten, but about one magnetic run in fifty ended in another state."}, "notes": ["The moments are spins alone, and a site's is that within a sphere whose radius is about 0.4 of its atom's shortest bond.", "A label such as Ta1 counts that element's sites, in the structure's order.", "The values with spin–orbit coupling rest on a further run, with no atom moved and the spins started along c. All the others leave it out.", "r²SCAN puts the magnetic metals Cr, Fe and Co too low in energy beside many of their compounds, so one that has been made can seem unstable, most of all where that element is among its competing phases.", "Plain r²SCAN's moments in the antiferromagnetic metals that we tested were about right where the measured ones are large, but 1 to 2 μB too high where those are about 2 μB or less. Plain r²SCAN also gives moments, small or large, to many metals that have no magnetic order."], "caution": "Some of these results are doubtful; see the notes after them.", "values": {"magnetic_order": "antiferromagnetic", "kind_of_order_is_decided_in_this_method": true, "net_moment_μB_per_formula_unit": 0.0, "site_moments_μB": {"Ta1": [0.04, -0.04], "Ta2": [0.14, -0.14], "Co": [1.04, -1.04]}, "with_spin_orbit": {"sizes_of_spin_moments_μB": {"Co": 1.04}}, "without_it_on_the_same_k_points": {"sizes_of_spin_moments_μB": {"Co": 1.04}}, "list_of_orders": [{"order": "the ground state's order (spins opposed in none of the Co–Co pairs at 3.21 Å and all at 6.19 Å)", "energy_meV_per_magnetic_atom": -9.7}, {"order": "parallel spins", "energy_meV_per_magnetic_atom": 0}, {"order": "spins opposed in half of the Co–Co pairs at 3.21 Å and all at 6.19 Å", "energy_meV_per_magnetic_atom": 23}, {"order": "spins opposed in half of the Co–Co pairs at 3.21 Å and none at 6.19 Å", "energy_meV_per_magnetic_atom": 34}, {"order": "spins opposed in all of the Co–Co pairs at 3.21 Å and all at 6.19 Å", "energy_meV_per_magnetic_atom": 67}]}, "structure": {"cell": {"a": 3.22, "c": 6.137}, "sites": [["Ta", "1a", 0, 0, 0], ["Ta", "1b", 0.5, 0.5, 0.2916], ["Co", "1a", 0, 0, 0.492], ["Au", "1b", 0.5, 0.5, 0.7444]], "relaxed_in": "r²SCAN", "starting_structure": "a calculated one from the Alexandria database"}, "ground_state": {"method": "r²SCAN", "program": "dft", "energy_above_hull_meV_per_atom": 106}, "notes_on_the_results": {"notes": ["By their coarse meshes of k-points, the list's energies can be several meV off.", "Spins are parallel out to 4.55 Å, and opposed in all of the Co–Co pairs at 6.14 Å and in none at 6.44 Å. The spins form alternating (001) layers, 6.1 Å apart.", "This is the lowest state found from seven collinear starts. The list's distances and energies, per Co, are from rougher runs with fewer k-points, on the structure relaxed from parallel spins. With the two compared states relaxed and with the full k-points, this state lies 12.1 meV per Co below parallel spins. The list leaves out further states, from +75 up."]}}